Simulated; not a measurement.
{"formula": "In4Sn5Bi", "space_group": "P4/mmm", "property": "Mössbauer parameters", "of": {"nucleus": "119Sn"}, "method": {"name": "r²SCAN", "program": "dft", "known_error": "In our tests its isomer shifts missed 27 measured ones by 0.12 mm/s on average, and its splittings were typically a quarter off, and too large for tin(II)."}, "notes": ["The parameters are for atoms at rest. Velocities are for the γ ray of 23.87 keV. The splitting has the sign of eQVzz, for the excited level's tabulated quadrupole moment Q of −132 mb (Stone, IAEA, INDC(NDS)-0833, 2021). A site's number counts its element's sites in the structure's order.", "The isomer shift is against CaSnO₃ or SnO₂, from the density at the nucleus by a straight line that is fitted to the measured shifts of 27 sites. How well it ranks similar crystals hasn't been tested.", "Spin–orbit coupling is left out, which can move the gradients at and beside In, Sn and Bi. In our tests it moved some heavy elements' by next to nothing, and Bi's in Bi₂Se₃ by over half.", "The remaining notes are on the crystal's structure and ground state.", "r²SCAN puts grey tin, the reference for Sn, about 0.1 eV per atom too far below white tin, the metal (against the real difference in Mehl et al., arXiv:2010.07168). So a metal's formation energy can be about 0.1 eV too high for each Sn atom, as our fit to measured intermetallics also finds, with a wide scatter. That changes its energy above the hull only where elemental Sn is a competing phase."], "values": {"sites": {"Sn1": {"isomer_shift_mm_per_s": 2.9, "quadrupole_splitting_mm_per_s": 0.2, "Vzz_1e21_V_per_m2": -2.37, "asymmetry": 0, "Vzz_axis": "along c"}, "Sn2": {"isomer_shift_mm_per_s": 2.9, "quadrupole_splitting_mm_per_s": 0.17, "Vzz_1e21_V_per_m2": -2.02, "asymmetry": 0, "Vzz_axis": "along c"}, "Sn3": {"isomer_shift_mm_per_s": 3.02, "quadrupole_splitting_mm_per_s": -0.12, "Vzz_1e21_V_per_m2": 1.48, "asymmetry": 0, "Vzz_axis": "along c"}}, "mean_isomer_shift_mm_per_s": 2.95}, "structure": {"cell": {"a": 3.425, "c": 23.349}, "sites": [["In", "2g", 0, 0, 0.0986], ["In", "2g", 0, 0, 0.2941], ["Sn", "1c", 0.5, 0.5, 0], ["Sn", "2h", 0.5, 0.5, 0.1966], ["Sn", "2h", 0.5, 0.5, 0.3924], ["Bi", "1b", 0, 0, 0.5]], "relaxed_in": "r²SCAN", "starting_structure": "a calculated one from the Alexandria database"}, "ground_state": {"method": "r²SCAN", "program": "dft", "energy_above_hull_meV_per_atom": 165, "magnetic_order": "none"}, "notes_on_the_results": {"notes": ["At Sn1, a coarser mesh of k-points changes the quadrupole splitting by 0.03 mm/s.", "At Sn2, a coarser mesh of k-points changes the quadrupole splitting by 0.03 mm/s.", "By Löwdin's projections, Sn1's valence shell holds 1.62 s and 2.26 p electrons, of which the p orbital along the axis of Vzz holds 0.78 electrons, and the two across it 0.74 each on average; Sn2's valence shell holds 1.62 s and 2.26 p electrons, of which the p orbital along the axis of Vzz holds 0.77 electrons, and the two across it 0.75 each on average; Sn3's valence shell holds 1.71 s and 2.23 p electrons, of which the p orbital along the axis of Vzz holds 0.74 electrons, and the two across it 0.74 each on average. These counts move charge from anions to cations, so they compare only between sites with like neighbours, and to about 0.03 electron. In our tests an imbalance of under 0.2 electron followed the gradient poorly. In a few test crystals an s electron was worth about +3.6 mm/s of shift, and a p electron −0.4."]}, "run_times": {"this_property": ["r²SCAN single point with electric field gradients, 2 runs (10 atoms): 12 s (676 k-points) and 21 s (1,444 k-points) on 16 vCPUs (AMD EPYC).", "r²SCAN single point (10 atoms, 392 k-points): 39 s on 4 vCPUs (AMD EPYC).", "Together these used 11 vCPU-minutes."]}}